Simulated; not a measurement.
{"formula": "Rb2PaI4Br2", "space_group": "C2/m", "property": "electric field gradients and quadrupole couplings", "method": {"name": "r²SCAN+rVV10", "program": "dft", "known_error": "In our tests on 74 crystals, none a known magnet or with a U, 83 quadrupole couplings lay typically 10% from the measured ones, but small ones can be far off, and in four salts with nearly degenerate d orbitals Fe's Mössbauer splittings were mostly 1.6 to 3 times too large."}, "notes": ["The gradients are for atoms at rest. Vzz is the tensor's principal value of largest size. A coupling is the size of eQVzz/h, for the isotope's tabulated quadrupole moment Q (Stone, IAEA, INDC(NDS)-0833, 2021).", "Spin–orbit coupling is left out, which can move the gradients at and beside Pa and I. In our tests it moved some heavy elements' by next to nothing, and Bi's in Bi₂Se₃ by over half.", "The gradients are those of the magnetic state, whose order, uneven filling of the orbitals or slight distortion can give a site a gradient or an asymmetry that the structure's symmetry forbids. Where it makes a site's atoms differ, the largest is given. An NQR line leaves out the hyperfine field of that order, which would split it.", "The remaining notes are on the crystal's structure and ground state.", "Few compounds of Pa have been made, so a missing competing phase is likelier than usual.", "A partly filled 5f shell has several states in r²SCAN, and a calculation can end in one that is up to 0.1 eV per atom above the lowest, with another gap and another ranking of the magnetic orders.", "r²SCAN puts the filled 5f levels of protactinium too high and the empty ones too low, so the real gap may be much wider than r²SCAN's, as it was by 1.5 to 2 eV in our tests of three dioxides.", "With spin–orbit coupling a gap in r²SCAN+rVV10 is usually too narrow, so it needn't be nearer the real one than the gap without.", "r²SCAN+rVV10 can choose the wrong magnetic order, or give one to a crystal that really has none."], "caution": "Some of these results are doubtful; see the notes after them.", "values": {"sites": {"Rb": {"Vzz_1e21_V_per_m2": -1.83, "asymmetry": 0.05, "isotope": "87Rb", "quadrupole_coupling_size_MHz": 5.89, "highest_NQR_line_MHz": 2.95}, "Pa": {"Vzz_1e21_V_per_m2": null}, "I": {"Vzz_1e21_V_per_m2": 6.71, "asymmetry": 0.86, "isotope": "127I", "quadrupole_coupling_size_MHz": 112, "highest_NQR_line_MHz": 30.2}, "Br": {"Vzz_1e21_V_per_m2": 3.55, "asymmetry": 0.5, "Vzz_axis": "towards a neighbouring Pa", "isotope": "79Br", "quadrupole_coupling_size_MHz": 26.5, "highest_NQR_line_MHz": 13.8}}}, "structure": {"cell": {"a": 13.688, "b": 8.317, "c": 8.442, "beta": 128.54}, "sites": [["Rb", "4i", 0.2486, 0, 0.7736], ["Pa", "2a", 0, 0, 0], ["I", "8j", 0.0384, 0.2556, 0.2909], ["Br", "4i", 0.2533, 0, 0.1886]], "relaxed_in": "r²SCAN+rVV10", "starting_structure": "a calculated one from the Alexandria database"}, "ground_state": {"method": "r²SCAN+rVV10", "program": "dft", "energy_above_hull_meV_per_atom": 6, "magnetic_order": "antiferromagnetic", "kind_of_order_is_decided_in_this_method": false}, "notes_on_the_results": {"notes": ["In 10²¹ V/m², Vzz comes out as −17.0 (asymmetry 0.21) at Pa. That isn't given as a value, since the f shell may be partly filled, and this calculation can't be relied on for which of its orbitals are filled.", "By Löwdin's projections, Br's p orbital along the axis of Vzz holds 1.73 electrons, and the two across it 1.83 each on average. These counts move charge from anions to cations, so they compare only between sites with like neighbours, and to about 0.03 electron. In our tests an imbalance of under 0.2 electron followed the gradient poorly.", "Where the asymmetry is near 1, Vzz's sign and axis say little.", "The remaining notes are on the crystal's structure and ground state.", "The ground state's moments on protactinium are the spins alone, without the orbital moments that spin–orbit coupling brings. The real moments on protactinium, and their order, may be quite different, or they may vanish.", "The magnetic order is undecided, since the lowest states are too close to rank with confidence. The spins lie 8.0 Å or more apart and hardly couple, so they would be paramagnetic at all but the lowest temperatures.", "The gap depends on the order: in r²SCAN+rVV10 and on the same k-points, another state, with a net moment of 1.0 μB per formula unit, has a gap that is 0.07 eV narrower."]}, "run_times": {"this_property": ["r²SCAN+rVV10 single point with electric field gradients (18 atoms, 64 k-points, spin-polarised): 2.1 min on 16 vCPUs (Intel Xeon).", "r²SCAN+rVV10 single point (18 atoms, 64 k-points, spin-polarised): 72 s on 16 vCPUs (AMD EPYC).", "Together these used 53 vCPU-minutes."]}}